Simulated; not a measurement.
{"material": "TiNi2Cu", "structure_type": "space group Pmmn", "space_group": "Pmmn (59)", "method": "Plane-wave PAW DFT, on a perfect, fully ordered crystal. r²SCAN, PBEsol and RPBE each relaxed it at 0 K within its space group, and searched its primitive cell for a lower electronic or magnetic state. Each keeps its own lattice. The main method is r²SCAN, whose lattice and moments any further method takes, with no such search. Spin–orbit coupling is left out unless it's named. The linearised Boltzmann equation was solved with harmonic phonons and their couplings from density-functional perturbation theory. It leaves out thermal expansion, anharmonicity, defects, and scattering by other electrons or by spins. A mean resistivity is that of the mean conductivity. A mean free path is the Fermi surface's ρλ over the resistivity, unless it's weighted by the current.", "lab_check": "This method missed its lab check. At room temperature the main method differed from the measured phonon-limited resistivities of 10 compounds by a factor of 1.6 on average (7 too low). Studies of one compound can differ by 70%. It differed from 16 less certain values, most of which include defects' resistance, by a factor of 1.9 on average (15 too low).", "conventional_cell_by_method": {"r²SCAN": {"a_A": 4.19, "b_A": 5.1359, "c_A": 4.3838}, "PBEsol": {"a_A": 4.1719, "b_A": 5.1103, "c_A": 4.3721}, "RPBE": {"a_A": 4.2766, "b_A": 5.2425, "c_A": 4.4749}}, "primitive_cell_in_r²SCAN": {"vectors_A": [[4.19, 0.0, 0.0], [0.0, 5.1359, 0.0], [0.0, 0.0, 4.3838]], "fractional_sites": [["Ti", 0.0, 0.0, 0.1688], ["Ti", 0.5, 0.5, 0.8312], ["Ni", 0.0, 0.7512, 0.6731], ["Ni", 0.0, 0.2488, 0.6731], ["Ni", 0.5, 0.2512, 0.3269], ["Ni", 0.5, 0.7488, 0.3269], ["Cu", 0.0, 0.5, 0.1914], ["Cu", 0.5, 0.0, 0.8086]]}, "by_method": {"r²SCAN": {"resistivity_uohm_cm": {"295 K": {"along a": 10.3, "along b": 12.4, "along c": 27.8, "mean": 14.0}, "373 K": {"along a": 13.5, "along b": 16.1, "along c": 36.2, "mean": 18.3}, "673 K": {"along a": 25.5, "along b": 30.3, "along c": 65.8, "mean": 34.3}}, "at_295_K": {"mean_free_path_nm": {"along a": 8.74, "along b": 8.16, "along c": 7.92}, "current_weighted_mean_free_path_nm": {"along a": 9.58, "along b": 9.37, "along c": 9.01}}, "on_the_0_K_Fermi_surface": {"electron_phonon_coupling": 0.229, "transport_coupling": {"along a": 0.218, "along b": 0.226, "along c": 0.244}, "log_mean_phonon_meV": 20.9, "squared_plasma_energy_eV2": {"along a": 23.7, "along b": 20.3, "along c": 9.65}}}, "PBEsol": {"resistivity_uohm_cm": {"295 K": {"along a": 10.3, "along b": 12.0, "along c": 27.8, "mean": 13.8}, "373 K": {"along a": 13.4, "along b": 15.7, "along c": 36.0, "mean": 18.1}, "673 K": {"along a": 25.3, "along b": 29.4, "along c": 65.1, "mean": 33.7}}, "at_295_K": {"mean_free_path_nm": {"along a": 8.68, "along b": 8.25, "along c": 7.97}, "current_weighted_mean_free_path_nm": {"along a": 9.6, "along b": 9.48, "along c": 9.09}}, "on_the_0_K_Fermi_surface": {"electron_phonon_coupling": 0.215, "transport_coupling": {"along a": 0.206, "along b": 0.213, "along c": 0.232}, "log_mean_phonon_meV": 21.2, "squared_plasma_energy_eV2": {"along a": 22.6, "along b": 19.7, "along c": 9.2}}}, "RPBE": {"resistivity_uohm_cm": {"295 K": {"along a": 11.4, "along b": 13.5, "along c": 29.7, "mean": 15.4}, "373 K": {"along a": 14.9, "along b": 17.5, "along c": 38.4, "mean": 20.0}, "673 K": {"along a": 28.0, "along b": 32.6, "along c": 69.3, "mean": 37.2}}, "at_295_K": {"mean_free_path_nm": {"along a": 8.01, "along b": 7.69, "along c": 7.27}, "current_weighted_mean_free_path_nm": {"along a": 8.79, "along b": 8.83, "along c": 8.32}}, "on_the_0_K_Fermi_surface": {"electron_phonon_coupling": 0.227, "transport_coupling": {"along a": 0.216, "along b": 0.223, "along c": 0.242}, "log_mean_phonon_meV": 19.6, "squared_plasma_energy_eV2": {"along a": 21.4, "along b": 18.5, "along c": 9.03}}}}, "mean_resistivity_at_295_K": {"range_across_methods_as_percent_of_their_mean": 11.0, "over_copper's_in_the_same_functional": {"r²SCAN": 8.46, "PBEsol": 8.53, "RPBE": 8.24}}, "convergence_in_r²SCAN_at_295_K": {"meshes": {"electrons": [15, 12, 12], "phonons": [3, 3, 3], "scattering": [16, 12, 12]}, "compared_with": {"electrons": [20, 20, 20], "phonons": [5, 5, 5], "scattering": [24, 18, 18]}, "largest_change_of_the_resistivity_along_an_axis_percent": 0.2}, "run_times": ["r²SCAN relaxation of the crystal, with a search for lower electronic states, in the DFT code (8 atoms): 247 s on 32 vCPUs (Intel Xeon).", "PBEsol relaxation of the crystal, with a search for lower electronic states, in the DFT code (8 atoms): 152 s on 32 vCPUs (AMD EPYC 9755).", "RPBE relaxation of the crystal, with a search for lower electronic states, in the DFT code (8 atoms): 174 s on 32 vCPUs (Intel Xeon).", "r²SCAN phonons and phonon-limited resistivity, in the DFT code, 3 runs (8 atoms): 102 to 664 s each on one H100.", "PBEsol phonons and phonon-limited resistivity, in the DFT code, 2 runs (8 atoms): 80 to 90 s each on one H100.", "RPBE phonons and phonon-limited resistivity, in the DFT code, 2 runs (8 atoms): 79 to 122 s each on one H100."]}